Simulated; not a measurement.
{"formula": "Ba3Mg", "space_group": "P4/mmm", "property": "optical response and colour of a metal", "method": {"name": "r²SCAN", "program": "dft", "known_error": "In our tests on 21 metals, its reflectance near 633 nm missed the measured one by 4 percentage points in the median, but by 19 to 28 in copper, TiN and AuAl₂, and in an earlier test by 38 in VN."}, "notes": ["The spectrum is that of independent particles, without local fields or spin–orbit coupling. The free electrons' damping isn't calculated, but taken as 0.1 eV. The transitions between bands are smeared by 0.1 eV, and their lifetimes, which would smooth peaks and dips, are left out.", "A reflectance is a flat surface's at normal incidence, and the colour is that of its mirror reflection in daylight. They and ε are means over polarisations. The film is free-standing and has that mean ε, and the sunlight is AM1.5G. The sphere is far smaller than the wavelength, and a value for a range is a mean over photon energy. The dip is the lowest clear local minimum from 390 to 750 nm, and its place is only rough.", "These are the figures of the magnetic order that is given, and can change much with that order. The plasma energy and colour can be far off if the moments are false.", "The lowest plasmon is taken as the first energy at which ε₁ rises through zero with an ε₂ under 2, or under 5 if that zero is sharp. The strongest peak of energy loss can lie far higher."], "caution": "The crystal's structure or ground state is in some doubt; see the notes after the results.", "values": {"unscreened_plasma_energy_of_free_electrons_eV": 2.59, "least_unscreened_plasma_energy_over_polarisations_eV": 2.11, "polarisation_of_plasmon_and_onset": "across c", "lowest_plasmon_eV": 7.04, "interband_onset_eV": null, "reflectance_percent": {"450 nm": 44, "550 nm": 47, "633 nm": 54, "650 nm": 56}, "permittivity_at_633_nm": {"ε1": -4.6, "ε2": 7.8}, "dip_in_reflectance": {"wavelength_nm": 460, "reflectance_percent": 44}, "interband_ε2": {"0.5 eV": 31, "0.75 eV": 24, "1 eV": 24, "1.25 eV": 19, "1.5 eV": 14, "2 eV": 7.4, "3 eV": 5.5, "5 eV": 1.7}, "plasmonic_quality_−ε1/ε2_at_633_nm": 0.59, "colour_CIELAB": {"L*": 75, "a*": 4, "b*": 4, "C*": 6}, "sunlight_absorbed_by_an_opaque_piece_percent": 46, "daylight_through_a_10_nm_film_percent": 50, "width_of_hyperbolic_range_eV": 0.0, "absorption_of_a_small_sphere_in_water_um2_per_um3": {"400 to 700 nm": 40, "700 to 1350 nm": 9.1}, "mean_interband_ε2_from_800_to_2500_nm": 22}, "structure": {"cell": {"a": 4.434, "c": 11.25}, "sites": [["Ba", "1a", 0, 0, 0], ["Ba", "2h", 0.5, 0.5, 0.3139], ["Mg", "1b", 0, 0, 0.5]], "relaxed_in": "r²SCAN", "starting_structure": "a calculated one from the Alexandria database"}, "ground_state": {"method": "r²SCAN", "program": "dft", "energy_above_hull_meV_per_atom": 10, "magnetic_order": "ferrimagnetic", "kind_of_order_is_decided_in_this_method": false}, "notes_on_the_results": {"notes": ["The free electrons' plasma energy is 2.59 eV (2.8 across c and 2.1 along c). The plasmon is given for light polarised across c, where the crystal conducts best. With the transitions between bands, the lowest plasmon lies at 7.04 eV, where that polarisation's ε₁ rises through zero and ε₂, with the free electrons' part, is 0.45. By axis, the lowest plasmons are: 7.04 eV across c and 7.18 eV (a zero at 0.59 eV is too damped) along c.", "For light polarised across c, the ε₂ of the transitions between bands is already over 1 at 0.3 eV, the lowest energy that is looked at, so no onset is given. A clear window, in which it stays under 1 just above the plasmon, is looked for only where the plasmon lies under 5 eV.", "At 633 nm, depending on the polarisation, it reflects 56% across c and 51% along c, a contrast of 5 points.", "Between 0.5 and 5 eV, a small sphere of it in water absorbs with its most prominent peak at 3.76 eV, where its cross-section for each volume is 120 μm² per μm³ and ε is −2.4 + 2.7i for the polarisation that absorbs most. The sphere's plasmon needs ε₁ near −3.5 and a small ε₂.", "From 0.59 eV to 1.01 eV, ε₁ is negative for one polarisation and positive for another, and that is the widest of several such stretches. But to count as hyperbolic it has to be larger in size than ε₂ in both, and no such range is 0.05 eV wide. Within that stretch it comes nearest at 0.72 eV, where ε is −8.4 + 27i across c and 7.3 + 24i along c.", "The remaining notes are on the crystal's structure and ground state.", "DFT often gives a metal weak moments that the real one lacks, so this one's may not be real."]}, "run_times": {"this_property": ["r²SCAN single point with independent-particle optics (4 atoms, 968 k-points, 484-point k-mesh for the optics, 95 bands, k·p interpolation between the k-points, spin-polarised): 2.1 min on 4 vCPUs (AMD EPYC)."]}}